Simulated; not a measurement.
{"formula": "LaMgMnGe2", "space_group": "I-4m2", "property": "magnetocrystalline anisotropy and orbital moments", "method": {"name": "r²SCAN with spin–orbit coupling, in the projected form, by second variation, summed by tetrahedra", "program": "dft", "known_error": "On 20 ferromagnetic metals in our tests, given their measured structures and orders, it had the measured easy direction for 16 and the anisotropy constant within a factor of two for 10, but another order can reverse its sign. r²SCAN has no unique form for spins that can tilt. On 60 random magnets with small cells, in the DFT code but with smearing, older PAW data and coarser k-meshes, the spin–orbit part in its multicollinear form, which we trust less, differed from the projected form's by a median of 21%, and had the other sign for 6. In the projected form, second variation came within 10% of self-consistent runs for 56 of the 58 of those that had both."}, "notes": ["The anisotropy field is 2K/M, the magnetic hardness is √(K/μ₀M²), and the bound on the energy product is for a coercivity as large as that field.", "The anisotropy is for 0 K, and includes the dipolar energy. We haven't tested the orbital moments against measurements.", "The remaining notes are on the crystal's structure and ground state.", "r²SCAN can give a metal moments that are too large, or that the real one lacks, and can choose the wrong order."], "structure": {"cell": {"a": 4.298, "c": 11.326}, "sites": [["La", "2a", 0, 0, 0], ["Mg", "2c", 0, 0.5, 0.25], ["Mn", "2d", 0, 0.5, 0.75], ["Ge", "4e", 0, 0, 0.3857]], "relaxed_in": "r²SCAN", "starting_structure": "a calculated one from the Open Quantum Materials Database"}, "values": {"anisotropy_constant_MJ_per_m3": 0.11, "anisotropy_energy_meV_per_magnetic_atom": 0.075, "easy_axis": "c", "direction_is_clear_of_the_k_point_error": true, "anisotropy_field_T": 0.72, "magnetic_hardness_parameter": 0.95, "bound_on_the_energy_product_kJ_per_m3": 32, "spin_magnetisation_T": 0.4, "orbital_moments_μB": {"spins along c": {"La": 0.001, "Mn": 0.017, "Ge": 0.003}, "spins along a": {"La": -0.013, "Mn": 0.014, "Ge": 0.001}}}, "ground_state": {"method": "r²SCAN", "program": "dft", "energy_above_hull_meV_per_atom": 18, "magnetic_order": "ferromagnetic"}, "notes_on_the_results": {"notes": ["Spin–orbit coupling is added to the collinear state by second variation. In r²SCAN the spin moments within atomic spheres are La −0.08, Mg −0.03, Mn 3.86, Ge −0.06 μB.", "The easy axis is c. Spins at right angles to it, along a, cost 0.075 meV per magnetic atom more, so K = 0.114 MJ/m³, to within about 0.034 from the k-points and how they are summed.", "In meV per magnetic atom, the energy along a less that along c is made of +0.087 from spin–orbit coupling in second variation with smearing, +0.007 from removing the smearing and −0.019 from the dipolar fields between the atoms (without a sample's shape). Half the change in each element's spin–orbit energy is La −0.017, Mg +0.001, Mn +0.010, Ge +0.082. That splits what two elements cause together equally between them, and would add up to the first part if second order were exact.", "Orbital moments are means over a site's atoms, projected on orthogonalised (Löwdin) atomic orbitals, in second variation, and positive where parallel to the atom's spin.", "The dipolar part is summed over the spin density of the run without spin–orbit coupling. It leaves out each atom's field on itself, taking an atom to be all the points that lie nearest to it. With touching spheres as the atoms, it would be −0.017 meV per magnetic atom, in place of −0.019.", "In its projected form, r²SCAN sees the spin density only along the direction that is being tested, so a tilt of the spins away from that direction has no exchange field.", "The finest k-mesh has 3,456 points. The directions' energies are summed on it by tetrahedra, which have no smearing but converge more slowly with the k-mesh. The density, the spin and orbital moments and the elements' shares have a Gaussian smearing of 0.1 eV. The PAW data and the cutoff, of 528 eV, are the defaults of the DFT code."]}, "run_times": {"this_property": ["r²SCAN single point (5 atoms, 432 k-points, spin-polarised): 18 s on 4 vCPUs (Intel Xeon).", "NumPy and SciPy, dipolar sum over the spin density: 4 s on 4 vCPUs (Intel Xeon).", "r²SCAN single point with force-theorem magnetic anisotropy, continued from the converged state (5 atoms, 432 k-points, 3,456-point k-mesh for the non-self-consistent bands, spin-polarised): 2.0 min on 4 vCPUs (Intel Xeon).", "Together these used 9.4 vCPU-minutes."]}}